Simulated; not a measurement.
{"formula": "La4YAg", "space_group": "P4/mmm", "property": "optical response and colour of a metal", "method": {"name": "r²SCAN", "program": "dft", "known_error": "In our tests on 21 metals, its reflectance near 633 nm missed the measured one by 4 percentage points in the median, but by 19 to 28 in copper, TiN and AuAl₂, and in an earlier test by 38 in VN."}, "notes": ["The spectrum is that of independent particles, without local fields or spin–orbit coupling. The free electrons' damping isn't calculated, but taken as 0.1 eV. The transitions between bands are smeared by 0.1 eV, and their lifetimes, which would smooth peaks and dips, are left out.", "A reflectance is a flat surface's at normal incidence, and the colour is that of its mirror reflection in daylight. They and ε are means over polarisations. The film is free-standing and has that mean ε, and the sunlight is AM1.5G. The sphere is far smaller than the wavelength, and a value for a range is a mean over photon energy.", "These are the figures of the magnetic order that is given, and can change much with that order. The plasma energy and colour can be far off if the moments are false. r²SCAN misplaces the f levels of La, so the transitions from or to them are unreliable.", "The lowest plasmon is taken as the first energy at which ε₁ rises through zero with an ε₂ under 2, or under 5 if that zero is sharp. The strongest peak of energy loss can lie far higher. Over 8 eV ε₁ often grazes zero, so the plasmon can be many eV wide, and another zero could have counted. Its energy hasn't been tested against measurement.", "The remaining notes are on the crystal's structure and ground state.", "r²SCAN can give a metal moments that are too large, or that the real one lacks, and can choose the wrong order."], "structure": {"cell": {"a": 3.795, "c": 14.283}, "sites": [["La", "2g", 0, 0, 0.3658], ["La", "2h", 0.5, 0.5, 0.1811], ["Y", "1a", 0, 0, 0], ["Ag", "1d", 0.5, 0.5, 0.5]], "relaxed_in": "r²SCAN", "starting_structure": "a calculated one from the Alexandria database"}, "values": {"unscreened_plasma_energy_of_free_electrons_eV": 3.18, "least_unscreened_plasma_energy_over_polarisations_eV": 1.92, "polarisation_of_plasmon_and_onset": "across c", "lowest_plasmon_eV": 10.4, "interband_onset_eV": null, "reflectance_percent": {"450 nm": 60, "550 nm": 63, "633 nm": 63, "650 nm": 64}, "permittivity_at_633_nm": {"ε1": -8.6, "ε2": 21}, "interband_ε2": {"0.5 eV": 59, "0.75 eV": 40, "1 eV": 40, "1.25 eV": 35, "1.5 eV": 31, "2 eV": 20, "3 eV": 8.8, "5 eV": 3.5}, "plasmonic_quality_−ε1/ε2_at_633_nm": 0.41, "colour_CIELAB": {"L*": 83, "a*": 0, "b*": 2, "C*": 2}, "sunlight_absorbed_by_an_opaque_piece_percent": 37, "daylight_through_a_10_nm_film_percent": 24, "width_of_hyperbolic_range_eV": 0.0, "absorption_of_a_small_sphere_in_water_um2_per_um3": {"400 to 700 nm": 19, "700 to 1350 nm": 4.4}, "mean_interband_ε2_from_800_to_2500_nm": 39}, "ground_state": {"method": "r²SCAN", "program": "dft", "energy_above_hull_meV_per_atom": 27, "magnetic_order": "ferrimagnetic"}, "notes_on_the_results": {"notes": ["The free electrons' plasma energy is 3.18 eV (3.7 across c and 1.9 along c). The plasmon is given for light polarised across c, where the crystal conducts best. That polarisation's ε₁ first rises through zero at 0.86 eV, but with an ε₂ of 35 that is too damped to count as a plasmon. The lowest zero that is sharp, or has little loss, is the plasmon at 10.40 eV.", "For light polarised across c, the ε₂ of the transitions between bands is already over 1 at 0.3 eV, the lowest energy that is looked at, so no onset is given. A clear window, in which it stays under 1 just above the plasmon, is looked for only where the plasmon lies under 5 eV.", "The absorption of a small sphere of it in water has no strong, clear peak between 0.5 and 5 eV, but rises to 132 μm² per μm³ by 5 eV. The sphere's plasmon needs ε₁ near −3.5 and a small ε₂.", "From 0.3 eV, the lowest energy that is looked at, to 0.86 eV, ε₁ is negative for one polarisation and positive for another, and that is the widest of several such stretches. But to count as hyperbolic it has to be larger in size than ε₂ in both, and no such range is 0.05 eV wide. Within that stretch it comes nearest at 0.36 eV, where ε is −56 + 79i across c and 30 + 88i along c."]}, "run_times": {"this_property": ["r²SCAN single point with independent-particle optics (6 atoms, 486 k-points, 148 bands, k·p interpolation between the k-points, spin-polarised): 4.0 min on 4 vCPUs (AMD EPYC)."]}}